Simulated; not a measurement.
{"formula": "KScHBP2O9", "space_group": "P-1", "property": "phonon spectrum", "method": {"name": "harmonic phonons by finite displacements in r²SCAN", "program": "The DFT code for the forces and phonopy 4.13 for the interpolation, with our own scripts for the force constants and sums", "known_error": "In our tests of r²SCAN on insulators without moments, the highest optical frequency at Γ, without any longitudinal shift, was typically 1.3% from the measured one (91 crystals) and the entropy at 298 K 1.2% (62), with nine in ten within about 6 and 4%, but one soft polar mode was 30% too low."}, "notes": ["The force constants are from frozen waves at 8 distinct wavevectors, on a superlattice that is at least 10 Å across.", "The LO–TO splitting is from Born charges and ε∞ found by perturbation theory with r²SCAN.", "The optical frequencies at Γ are without the shift of the longitudinal modes.", "The sums over the modes are given whether or not the crystal survives to each temperature, and leave out anharmonicity and thermal expansion.", "An instability between the calculated wavevectors could be missed, as could a weak one to a uniform strain.", "The Debye temperature is that of a Debye spectrum with the same mean frequency, and can lie far from the usual one, which rests on the sound waves.", "The dispersion's lines are in the reciprocal axes of the conventional cell, and run from Γ up to the wave that doubles the primitive cell. A point with * is interpolated, which is least sure for the lowest branches, and can make a real mode imaginary. At ζ = 0 the longitudinal modes have their shift for that direction.", "Wavevectors q are in the reciprocal axes of the conventional cell.", "The remaining notes are on the crystal's structure and ground state.", "The gap in r²SCAN is typically 20 to 30% too narrow, by our tests."], "structure": {"cell": {"a": 5.277, "b": 8.327, "c": 8.33, "alpha": 88.69, "beta": 79.77, "gamma": 86.8}, "sites": [["K", "2i", 0.2208, 0.3205, 0.119], ["Sc", "2i", 0.2201, 0.8027, 0.1983], ["H", "2i", 0.0911, 0.8741, 0.5222], ["B", "2i", 0.3909, 0.7289, 0.5613], ["P", "2i", 0.2868, 0.9427, 0.8068], ["P", "2i", 0.3073, 0.426, 0.7015], ["O", "2i", 0.0384, 0.998, 0.7445], ["O", "2i", 0.0614, 0.3646, 0.8], ["O", "2i", 0.2202, 0.8043, 0.4568], ["O", "2i", 0.2212, 0.8264, 0.952], ["O", "2i", 0.2432, 0.6059, 0.6647], ["O", "2i", 0.3732, 0.3387, 0.5353], ["O", "2i", 0.437, 0.0812, 0.8475], ["O", "2i", 0.4691, 0.8467, 0.6679], ["O", "2i", 0.4677, 0.5921, 0.2063]], "relaxed_in": "r²SCAN", "starting_structure": "a measured one from the Crystallography Open Database"}, "values": {"has_imaginary_modes": false, "highest_frequency_cm-1": 3697, "optical_frequencies_at_gamma_cm-1": [73, 94, 99, 105, 106, 111, 122, 128, 130, 135, 143, 156, 156, 165, 168, 178, 191, 202, 204, 220, 231, 244, 254, 265, 281, 287, 293, 296, 309, 319, 329, 333, 341, 350, 358, 363, 383, 407, 417, 420, 428, 443, 452, 483, 485, 512, 517, 519, 531, 544, 548, 564, 564, 592, 611, 614, 621, 635, 637, 684, 706, 842, 874, 889, 914, 956, 968, 979, 1001, 1016, 1030, 1031, 1042, 1054, 1069, 1079, 1080, 1102, 1110, 1116, 1142, 1166, 1176, 1240, 1253, 3690, 3692], "highest_longitudinal_frequency_at_gamma_cm-1": 3697, "frequencies_at_zone_boundary_cm-1": {"q = (0, 1/2, 1/2)": [56, 68, 80, 94, 94, 98, 106, 114, 117, 120, 123, 133, 134, 149, 156, 161, 167, 168, 174, 174, 200, 207, 220, 220, 242, 251, 267, 272, 276, 289, 299, 302, 336, 336, 342, 349, 354, 363, 378, 378, 397, 419, 431, 439, 448, 459, 478, 486, 508, 510, 527, 531, 540, 554, 570, 582, 587, 595, 622, 628, 631, 655, 682, 714, 845, 865, 900, 912, 967, 980, 981, 1011, 1016, 1036, 1038, 1053, 1054, 1076, 1079, 1094, 1109, 1110, 1119, 1158, 1172, 1190, 1252, 1260, 3692, 3694], "q = (0, 0, 1/2)": [56, 57, 68, 85, 99, 99, 111, 116, 117, 124, 126, 133, 136, 139, 147, 155, 162, 174, 176, 187, 203, 208, 227, 228, 240, 245, 249, 284, 293, 296, 298, 314, 318, 337, 338, 344, 356, 363, 369, 383, 397, 419, 425, 435, 449, 452, 478, 491, 502, 514, 521, 534, 541, 554, 568, 579, 598, 599, 619, 621, 638, 640, 685, 711, 841, 872, 892, 912, 958, 978, 1001, 1004, 1016, 1023, 1041, 1046, 1073, 1078, 1084, 1089, 1110, 1112, 1144, 1151, 1160, 1175, 1241, 1290, 3692, 3694], "q = (0, 1/2, 0)": [61, 62, 77, 79, 97, 102, 106, 108, 111, 118, 118, 126, 127, 141, 143, 156, 162, 171, 176, 183, 195, 207, 222, 225, 235, 241, 278, 283, 286, 290, 296, 321, 329, 333, 338, 341, 359, 364, 368, 379, 401, 421, 425, 441, 453, 468, 482, 485, 503, 509, 514, 537, 552, 565, 575, 579, 586, 594, 621, 629, 638, 643, 680, 712, 855, 865, 908, 912, 964, 967, 1000, 1004, 1014, 1035, 1037, 1052, 1057, 1078, 1079, 1097, 1107, 1114, 1125, 1155, 1174, 1187, 1247, 1251, 3692, 3693], "q = (1/2, 0, 0)": [71, 88, 88, 100, 101, 107, 108, 115, 117, 123, 127, 132, 133, 154, 157, 167, 172, 181, 187, 200, 206, 209, 224, 232, 245, 245, 254, 274, 282, 290, 291, 313, 318, 328, 339, 347, 361, 361, 383, 388, 399, 400, 424, 440, 444, 463, 478, 482, 506, 515, 515, 533, 542, 551, 566, 574, 594, 595, 624, 628, 631, 647, 678, 702, 838, 868, 896, 912, 965, 966, 985, 997, 1015, 1032, 1043, 1044, 1058, 1060, 1088, 1106, 1115, 1115, 1135, 1141, 1183, 1211, 1243, 1249, 3691, 3692], "q = (1/2, 0, 1/2)": [72, 81, 91, 97, 100, 102, 106, 119, 120, 122, 130, 139, 157, 157, 167, 170, 175, 183, 191, 195, 208, 211, 225, 228, 230, 245, 265, 269, 275, 286, 301, 302, 322, 324, 335, 339, 367, 373, 377, 382, 400, 409, 431, 441, 441, 458, 476, 483, 512, 512, 518, 533, 541, 553, 567, 569, 594, 595, 622, 623, 632, 648, 680, 701, 838, 867, 894, 913, 965, 971, 987, 998, 1015, 1029, 1036, 1050, 1052, 1061, 1084, 1108, 1114, 1114, 1134, 1141, 1188, 1213, 1243, 1248, 3691, 3692], "q = (1/2, 1/2, 1/2)": [73, 85, 91, 99, 99, 105, 109, 115, 118, 129, 132, 137, 147, 147, 169, 175, 178, 180, 196, 197, 212, 219, 227, 231, 241, 251, 260, 263, 267, 276, 291, 299, 326, 327, 332, 339, 354, 361, 386, 386, 403, 412, 426, 436, 444, 454, 478, 482, 505, 508, 514, 536, 548, 566, 569, 577, 591, 595, 614, 624, 639, 642, 684, 702, 843, 858, 894, 912, 960, 977, 987, 1000, 1019, 1023, 1040, 1048, 1056, 1060, 1098, 1102, 1115, 1116, 1130, 1141, 1196, 1200, 1237, 1252, 3691, 3692], "q = (1/2, 1/2, 0)": [74, 75, 91, 97, 98, 105, 107, 109, 115, 116, 127, 133, 139, 152, 156, 168, 186, 187, 197, 198, 207, 211, 229, 238, 239, 247, 261, 262, 280, 282, 285, 313, 322, 326, 329, 347, 351, 358, 376, 386, 404, 416, 428, 438, 446, 448, 480, 485, 499, 501, 527, 535, 539, 547, 579, 580, 587, 599, 616, 629, 642, 643, 682, 701, 843, 860, 894, 911, 958, 973, 984, 1003, 1023, 1032, 1033, 1048, 1058, 1060, 1092, 1107, 1116, 1116, 1132, 1137, 1188, 1211, 1237, 1247, 3690, 3692]}, "dispersion_cm-1": {"(ζ, 0, 0)": {"ζ = 0": [0, 0, 0, 73, 94, 99, 105, 106, 111, 122, 128, 130, 143, 143, 156, 156, 165, 168, 178, 192, 202, 204, 220, 231, 244, 254, 265, 287, 292, 296, 298, 310, 326, 329, 340, 350, 358, 363, 371, 391, 408, 417, 423, 428, 444, 452, 483, 492, 513, 517, 519, 537, 545, 548, 564, 568, 596, 611, 614, 621, 636, 637, 684, 706, 845, 874, 889, 914, 956, 972, 984, 1001, 1016, 1031, 1034, 1046, 1054, 1073, 1080, 1102, 1105, 1116, 1142, 1165, 1166, 1205, 1240, 1264, 3692, 3692], "ζ = 1/4*": [52, 64, 70, 85, 99, 101, 106, 111, 112, 123, 129, 131, 142, 150, 159, 168, 172, 174, 183, 194, 199, 204, 218, 230, 235, 253, 264, 273, 287, 291, 302, 309, 320, 336, 340, 344, 357, 370, 376, 384, 405, 408, 423, 431, 447, 456, 479, 490, 511, 515, 515, 533, 539, 554, 565, 570, 594, 605, 616, 627, 636, 642, 681, 704, 841, 870, 893, 913, 961, 969, 984, 999, 1015, 1032, 1037, 1047, 1057, 1062, 1092, 1102, 1108, 1114, 1139, 1156, 1172, 1208, 1239, 1259, 3691, 3692], "ζ = 1/2": [71, 88, 88, 100, 101, 107, 108, 115, 117, 123, 127, 132, 133, 154, 157, 167, 172, 181, 187, 200, 206, 209, 224, 232, 245, 245, 254, 274, 282, 290, 291, 313, 318, 328, 339, 347, 361, 361, 383, 388, 399, 400, 424, 440, 444, 463, 478, 482, 506, 515, 515, 533, 542, 551, 566, 574, 594, 595, 624, 628, 631, 647, 678, 702, 838, 868, 896, 912, 965, 966, 985, 997, 1015, 1032, 1043, 1044, 1058, 1060, 1088, 1106, 1115, 1115, 1135, 1141, 1183, 1211, 1243, 1249, 3691, 3692]}, "(0, ζ, 0)": {"ζ = 0": [0, 0, 0, 73, 94, 99, 106, 109, 118, 122, 128, 130, 136, 143, 156, 156, 165, 168, 178, 191, 202, 204, 220, 231, 244, 254, 265, 282, 287, 293, 296, 310, 322, 329, 336, 350, 358, 363, 366, 386, 408, 417, 420, 428, 452, 457, 483, 489, 517, 517, 519, 544, 548, 559, 564, 565, 598, 611, 614, 628, 636, 637, 684, 711, 853, 874, 901, 914, 956, 974, 1001, 1008, 1016, 1031, 1036, 1053, 1054, 1079, 1080, 1102, 1102, 1116, 1118, 1166, 1168, 1187, 1240, 1259, 3692, 3693], "ζ = 1/4*": [36, 41, 54, 74, 94, 100, 103, 112, 116, 122, 127, 129, 133, 142, 145, 157, 166, 173, 178, 187, 198, 202, 214, 229, 239, 258, 269, 283, 286, 290, 297, 319, 320, 329, 341, 348, 356, 361, 369, 383, 404, 419, 422, 434, 454, 461, 481, 489, 508, 514, 517, 538, 554, 563, 565, 574, 589, 605, 617, 630, 635, 641, 682, 712, 854, 869, 905, 913, 959, 972, 1001, 1006, 1015, 1033, 1036, 1051, 1057, 1078, 1080, 1098, 1106, 1114, 1123, 1159, 1173, 1187, 1242, 1256, 3692, 3693], "ζ = 1/2": [61, 62, 77, 79, 97, 102, 106, 108, 111, 118, 118, 126, 127, 141, 143, 156, 162, 171, 176, 183, 195, 207, 222, 225, 235, 241, 278, 283, 286, 290, 296, 321, 329, 333, 338, 341, 359, 364, 368, 379, 401, 421, 425, 441, 453, 468, 482, 485, 503, 509, 514, 537, 552, 565, 575, 579, 586, 594, 621, 629, 638, 643, 680, 712, 855, 865, 908, 912, 964, 967, 1000, 1004, 1014, 1035, 1037, 1052, 1057, 1078, 1079, 1097, 1107, 1114, 1125, 1155, 1174, 1187, 1247, 1251, 3692, 3693]}, "(0, 0, ζ)": {"ζ = 0": [0, 0, 0, 73, 94, 99, 105, 106, 116, 122, 128, 131, 136, 143, 156, 157, 165, 168, 178, 194, 202, 204, 220, 233, 244, 254, 265, 283, 287, 296, 297, 310, 329, 332, 335, 350, 358, 360, 363, 383, 408, 417, 428, 434, 444, 452, 483, 486, 514, 517, 519, 532, 544, 548, 564, 570, 610, 611, 614, 622, 635, 637, 684, 706, 843, 874, 889, 914, 956, 975, 1001, 1002, 1016, 1031, 1042, 1054, 1061, 1079, 1080, 1102, 1107, 1116, 1135, 1146, 1166, 1176, 1240, 1291, 3692, 3694], "ζ = 1/4*": [35, 37, 59, 82, 93, 100, 101, 109, 117, 121, 132, 133, 135, 144, 154, 158, 160, 170, 172, 191, 200, 209, 215, 237, 242, 253, 260, 280, 290, 292, 299, 314, 324, 335, 336, 349, 356, 362, 367, 383, 400, 421, 424, 435, 447, 451, 480, 489, 510, 514, 519, 533, 544, 551, 566, 575, 601, 608, 617, 623, 636, 639, 685, 708, 842, 873, 891, 913, 957, 976, 1001, 1003, 1016, 1026, 1042, 1049, 1068, 1079, 1080, 1096, 1108, 1114, 1142, 1146, 1164, 1175, 1240, 1290, 3692, 3694], "ζ = 1/2": [56, 57, 68, 85, 99, 99, 111, 116, 117, 124, 126, 133, 136, 139, 147, 155, 162, 174, 176, 187, 203, 208, 227, 228, 240, 245, 249, 284, 293, 296, 298, 314, 318, 337, 338, 344, 356, 363, 369, 383, 397, 419, 425, 435, 449, 452, 478, 491, 502, 514, 521, 534, 541, 554, 568, 579, 598, 599, 619, 621, 638, 640, 685, 711, 841, 872, 892, 912, 958, 978, 1001, 1004, 1016, 1023, 1041, 1046, 1073, 1078, 1084, 1089, 1110, 1112, 1144, 1151, 1160, 1175, 1241, 1290, 3692, 3694]}}, "density_of_states": {"bin_width_cm-1": 200, "percent_of_modes": [22, 22, 19, 7, 8, 16, 3, 0, 0, 0, 0, 0, 0, 0, 0, 0, 0, 0, 2]}, "mean_frequency_cm-1": 601, "mean_frequency_by_element_cm-1": {"K": 115, "Sc": 291, "H": 1668, "B": 847, "P": 654, "O": 531}, "debye_temperature_of_the_mean_frequency_K": 1152, "widest_gap_cm-1": 2398, "branch_groups": [{"branches": 62, "range_cm-1": [0, 656], "kinetic_energy_percent": {"O": 64, "P": 11}}, {"branches": 1, "range_cm-1": [678, 685], "kinetic_energy_percent": {"O": 78, "P": 14}}, {"branches": 1, "range_cm-1": [700, 714], "kinetic_energy_percent": {"O": 72, "P": 25}}, {"branches": 2, "range_cm-1": [838, 874], "kinetic_energy_percent": {"B": 50, "O": 42}}, {"branches": 2, "range_cm-1": [889, 914], "kinetic_energy_percent": {"B": 49, "O": 34, "P": 10}}, {"branches": 18, "range_cm-1": [956, 1225], "kinetic_energy_percent": {"O": 61, "P": 24, "B": 12}}, {"branches": 2, "range_cm-1": [1237, 1292], "kinetic_energy_percent": {"H": 51, "B": 24, "O": 21}}, {"branches": 2, "range_cm-1": [3690, 3697], "kinetic_energy_percent": {"H": 94}}], "zero_point_energy_meV_per_atom": 111.7, "vibrational_free_energy_meV_per_atom": {"50 K": 112, "100 K": 110, "200 K": 103, "298 K": 91, "600 K": 23, "1000 K": -117}, "vibrational_entropy_J_per_K_mol_atoms": {"50 K": 1.0, "100 K": 3.8, "200 K": 9.8, "298 K": 15.0, "600 K": 27.6, "1000 K": 38.8}, "isochoric_heat_capacity_J_per_K_mol_atoms": {"50 K": 2.3, "100 K": 6.0, "200 K": 11.5, "298 K": 15.1, "600 K": 20.6, "1000 K": 22.9}, "isochoric_specific_heat_at_298_K_J_per_g_K": 0.749, "mean_on_site_force_constant_N_per_m": {"K": 34, "Sc": 277, "H": 283, "B": 511, "P": 1040, "O": 394}, "rms_displacement_along_one_axis_at_298_K_Å": {"K": 0.132, "Sc": 0.078, "H": 0.208, "B": 0.084, "P": 0.075, "O": 0.101}, "rms_displacement_along_one_axis_at_0_K_Å": {"K": 0.063, "Sc": 0.042, "H": 0.155, "B": 0.053, "P": 0.04, "O": 0.059}, "rms_displacement_by_axis_at_298_K_Å": {"K": {"a": 0.115, "b": 0.139, "c": 0.14}, "Sc": {"a": 0.074, "b": 0.08, "c": 0.08}, "H": {"a": 0.234, "b": 0.241, "c": 0.157}, "B": {"a": 0.092, "b": 0.082, "c": 0.081}, "P": {"a": 0.072, "b": 0.074, "c": 0.079}, "O": {"a": 0.099, "b": 0.101, "c": 0.102}}}, "ground_state": {"method": "r²SCAN", "program": "dft", "energy_above_hull_meV_per_atom": 0, "magnetic_order": "none"}, "notes_on_the_results": {"notes": ["The zone's boundary is listed only where a wave doubles the cell. The softest mode there has 58% of its kinetic energy on O, 20% on P and 15% on Sc. O moves furthest."]}, "run_times": {"this_property": ["r²SCAN single point, 415 runs: from 6 s (30 atoms, 32 k-points) to 53 s (60 atoms, 16 k-points) on 16 vCPUs, summing to 2.3 h.", "r²SCAN DFPT permittivity and Born charges with their ground state (30 atoms, 32 k-points, further k-points of its own for the field's response): 17 s on 16 vCPUs (AMD EPYC).", "phonopy, phonon spectrum and thermal properties from given force constants (30 atoms): 13 s on 4 vCPUs (AMD EPYC).", "phonopy, phonon density of states from given force constants (30 atoms): 5 s on 4 vCPUs (AMD EPYC).", "phonopy, phonon dispersion from given force constants (30 atoms): 1 s on 4 vCPUs (AMD EPYC).", "Together these used 37 vCPU-hours."]}}